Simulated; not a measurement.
{"film": "amorphous In–Ga–Zn oxide (In:Ga:Zn = 2:1:2)", "defect": "one added H", "method": "Plane-wave PAW DFT in VASP 6.6.1, with the potentials In_d, Ga_d_GW, Zn, O and H, at 450 eV, in a periodic amorphous cell of about 72 metal atoms, made self-consistent at the one k-point (¼, ¼, ¼). Each run begins with a rough one in PBEsol, which in a charged cell gives a BRMIX warning, as it starts from neutral atoms. Every run is a single point at a structure that r²SCAN relaxed in our DFT code, in a cell that a learned potential had quenched. A defect's structure is a minimum from a search about one site. It needn't be the lowest there, nor its charge the stable one. The cell has one defect for about 100 O, and a uniform background cancels any charge. Its O are matched to the perfect film's by the least movement, which also names any vacant site, and a distance from the defect is from the nearest of that site and its H. r²SCAN and LAK are meta-GGAs, and HSE06 is a screened hybrid. A quadrupole coupling, as NMR sees it, is C_Q = eQV_zz/h, where V_zz is the largest principal value in size of the electric field gradient at the nucleus, with the atoms at rest and no spin. η is that tensor's asymmetry, from 0 to 1, and near 1 the sign of C_Q means little. Q is 2.85783 for ²H, −25.58 for ¹⁷O, 772 for ¹¹⁵In, 107 for ⁷¹Ga and 122 for ⁶⁷Zn, in mb (Pyykkö, Mol. Phys. 116, 1328, 2018), the last good to 8%. The cores are frozen, so their polarisation is left out. The atoms described are any H, any hydroxyl's O, the nearest metal to any H on metal and, where electrons are trapped, the nearby metal or pair of metals whose spheres gain most s electrons in r²SCAN. Beside an H, those must also match the metals that hold the electrons in our DFT code. If that leaves no O or no metal, the most changed one is added, which is that within 4 Å whose 1s level the defect moves most, up or down. In, Ga and Zn count as bonded to O within 2.65, 2.35 and 2.5 Å, and to H within 2.45, 2.2 and 2.25, and H to O within 1.3.", "film's_making": "The film is modelled by 7 cubic, periodic and stoichiometric cells of 161 atoms, with no surface and no hydrogen of their own. A learned potential cooled each from a melt, at 10 K/ps from 1,900 to 700 K, at no pressure. 1 more of this film's cells was dropped for beginning to crystallise. r²SCAN relaxed the cells to zero pressure, though a cube keeps a shear stress of about 1 GPa, and aged them: it put a vacancy (neutral, and +2) or a proton at each O, or a hydride beside each metal atom, relaxed, undid that and relaxed again, and kept any form that was over 0.04 eV lower with no O–O or metal–metal bond. A wider search can still find lower ones. A sputtered or ALD film isn't made so, and its structure may differ.", "known_errors": "Against PySCF's r²SCAN with all electrons in 11 small molecules, the gradients at In, Ga and Zn were on average 10 to 12% too small with the usual potentials, and 2 to 4% with semicore ones, which free the next s and p shells. With either they were about 4% too small at O, and 3% too large at H. In four cells of amorphous InGaZnO₄, semicore potentials raised In's by 10%, Ga's by 9% and Zn's by 4%. No value here is corrected for that. In five defects' cells with the usual potentials, a cutoff of 600 eV or four k-points moved an element's in r²SCAN by under 1% on average. No larger cell was tried, and no second code has repeated a film.", "lab_check": "Against seven measured couplings of Zn, Ga and O in crystalline oxides and hydroxides, r²SCAN's median miss was 20%, which misses our bar of 15%, LAK's 20% and HSE06's 18%. r²SCAN's were 20 to 26% too small at three Ga, 43% at the one Zn, and up to 17% too large at three O. With semicore potentials, which we tried afterwards, its median miss was 18%. We found none at In or H, or in a film.", "series": "Quadrupole couplings: added H atoms in amorphous In–Ga–Zn oxide (In:Ga:Zn = 2:1:2)", "cell": {"name": "cell 6, site 137", "atoms_with_no_defect": "In28 Ga14 Zn28 O91", "side_Å": 12.82, "film's_density_g/cm³": 6.03}, "charge": "−1", "hydrogen_is": "H on metal", "atoms_within_4_Å_of_the_defect_or_described_below,_by_their_numbers_in_this_cell,_xyz_in_Å": "H 161: 0.00 0.00 0.00; Zn 64: -0.09 -1.62 -0.23; In 4: -0.91 0.55 -1.78; O 140: -2.49 0.43 -0.42; O 101: 0.06 -1.21 -2.27; O 93: 2.19 1.38 -0.40; In 23: -1.91 0.64 1.68; O 104: -0.34 2.04 1.62; O 137: -0.71 -1.24 2.38; In 26: 1.77 1.80 1.58; O 108: 1.15 -2.70 0.69; O 92: -1.93 -2.35 0.25; O 118: -0.10 2.38 -2.05; O 114: 2.53 -0.06 2.13; In 13: 1.38 -1.75 2.52; Zn 59: 1.83 2.58 -1.95; In 20: 3.65 0.14 -1.03; Zn 56: 1.69 -0.77 -3.47", "about_this_form": ["This form came from a search for H on metal, which usually isn't the lowest at this charge: in r²SCAN a hydroxyl beside a metal–metal bond is often lower."], "nuclei": [{"nucleus": "²H of atom 161", "is": "an H on metal", "neighbours_(and_how_many_O_each_metal_has)": "Zn at 1.64 Å (3 O), In at 2.07 Å (4 O); nearest O at 2.56 and 2.57 Å", "C_Q_MHz": {"r²SCAN": 0.038, "LAK": 0.039, "HSE06": 0.04}, "η": {"r²SCAN": 0.73, "LAK": 0.75, "HSE06": 0.72}}, {"nucleus": "¹⁷O of atom 101", "is": "the most changed O within 4 Å", "neighbours_(and_how_many_O_each_metal_has)": "Ga at 1.90 Å (4 O), Zn at 2.07 Å (5 O), In at 2.08 Å (4 O), Zn at 2.08 Å (3 O)", "from_the_defect_Å": 2.57, "in_the_perfect_film": "Zn at 1.97 Å (4 O), Ga at 1.98 Å (4 O), In at 2.05 Å (4 O), Zn at 2.16 Å (5 O)", "moved_from_there_Å": 0.16, "in_the_perfect_film_in_r²SCAN": {"C_Q_MHz": 2.89, "η": 0.75}, "C_Q_MHz": {"r²SCAN": 2.54, "LAK": 2.39, "HSE06": 2.68}, "η": {"r²SCAN": 0.78, "LAK": 0.76, "HSE06": 0.81}}, {"nucleus": "⁶⁷Zn of atom 64", "is": "the nearest metal to an H on metal", "neighbours": "O at 1.89, 2.04 and 2.08 Å; H at 1.64 Å; nearest metal In at 2.79 Å", "from_the_defect_Å": 1.64, "in_the_perfect_film": "O at 1.87, 1.97, 1.97 and 2.17 Å; nearest metal Zn at 2.70 Å", "moved_from_there_Å": 0.33, "in_the_perfect_film_in_r²SCAN": {"C_Q_MHz": 33.3, "η": 0.46}, "C_Q_MHz": {"r²SCAN": -21.0, "LAK": -21.4, "HSE06": -22.1}, "η": {"r²SCAN": 0.5, "LAK": 0.5, "HSE06": 0.48}}], "other_atoms_within_4_Å": {"columns": "the atom (and its neighbours), its distance from the defect in Å, C_Q in MHz in the perfect film in r²SCAN, the same here in r²SCAN, LAK and HSE06, and η here in r²SCAN", "rows": ["In 4 (4 O and 1 H, was 4 O) 2.07 -225 178 175 185 0.91", "O 140 (In3Zn) 2.56 -3.46 -3.06 -2.91 -3.21 0.44", "O 93 (In2Zn) 2.61 -4.37 5.51 5.14 5.74 0.92", "In 23 (6 O) 2.62 216 235 232 246 0.27", "O 104 (In3) 2.63 4.99 4.92 4.59 5.19 0.17", "O 137 (In2Ga2) 2.78 1.81 2.02 2.00 2.07 0.30", "In 26 (5 O) 2.98 159 179 176 189 0.87", "O 108 (In2Zn) 3.01 4.47 4.32 3.84 4.65 0.84", "O 92 (InGaZn2) 3.05 1.99 2.02 1.96 2.09 0.46", "O 118 (InZn2) 3.14 5.20 5.10 4.67 5.38 0.47", "O 114 (In3, was In3Zn) 3.31 4.76 5.13 4.83 5.37 0.32", "In 13 (5 O) 3.37 124 126 124 133 0.76", "Zn 59 (4 O) 3.71 -18.6 -19.0 -19.2 -19.8 0.11", "In 20 (4 O) 3.79 235 212 209 227 0.82", "Zn 56 (5 O) 3.93 28.5 -25.0 -25.4 -25.7 0.82"]}, "run_times": ["r²SCAN ground state, with core levels and field gradients, in VASP, 2 runs (161 to 162 atoms): 481 to 538 s each on 16 vCPUs (AMD EPYC, Intel Xeon).", "LAK ground state, with core levels and field gradients, in VASP (162 atoms): 584 s on 16 vCPUs (AMD EPYC).", "HSE06 ground state, with core levels and field gradients, in VASP (162 atoms): 2,926 s on 16 vCPUs (AMD EPYC)."]}